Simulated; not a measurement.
{"formula": "BaAg2InSn", "space_group": "Imm2", "property": "Mössbauer parameters", "of": {"nucleus": "119Sn"}, "method": {"name": "r²SCAN", "program": "dft", "known_error": "In our tests its isomer shifts missed 27 measured ones by 0.12 mm/s on average, and its splittings were typically a quarter off, and too large for tin(II)."}, "notes": ["The parameters are for atoms at rest. Velocities are for the γ ray of 23.87 keV. The splitting has the sign of eQVzz, for the excited level's tabulated quadrupole moment Q of −132 mb (Stone, IAEA, INDC(NDS)-0833, 2021).", "The isomer shift is against CaSnO₃ or SnO₂, from the density at the nucleus by a straight line that is fitted to the measured shifts of 27 sites. How well it ranks similar crystals hasn't been tested.", "Spin–orbit coupling is left out, which can move the gradients at and beside In and Sn. In our tests it moved some heavy elements' by next to nothing, and Bi's in Bi₂Se₃ by over half."], "values": {"sites": {"Sn": {"isomer_shift_mm_per_s": 1.98, "quadrupole_splitting_mm_per_s": -0.52, "Vzz_1e21_V_per_m2": 6.0, "asymmetry": 0.49, "Vzz_axis": "along c (towards a neighbouring Ag)"}}}, "structure": {"cell": {"a": 4.723, "b": 4.853, "c": 11.859}, "sites": [["Ba", "2a", 0, 0, 0], ["Ag", "2a", 0, 0, 0.3784], ["Ag", "2b", 0, 0.5, 0.7353], ["In", "2b", 0, 0.5, 0.2617], ["Sn", "2a", 0, 0, 0.614]], "relaxed_in": "r²SCAN", "starting_structure": "a calculated one from the Alexandria database"}, "ground_state": {"method": "r²SCAN", "program": "dft", "energy_above_hull_meV_per_atom": 26, "magnetic_order": "none"}, "notes_on_the_results": {"notes": ["By Löwdin's projections, Sn's valence shell holds 1.40 s and 3.04 p electrons, of which the p orbital along the axis of Vzz holds 0.98 electrons, and the two across it 1.03 each on average. These counts move charge from anions to cations, so they compare only between sites with like neighbours, and to about 0.03 electron. In our tests an imbalance of under 0.2 electron followed the gradient poorly. In a few test crystals an s electron was worth about +3.6 mm/s of shift, and a p electron −0.4."]}, "run_times": {"this_property": ["r²SCAN single point with electric field gradients (5 atoms, 3,087 k-points): 34 s on 16 vCPUs (AMD EPYC).", "r²SCAN single point with electric field gradients (5 atoms, 1,600 k-points): 49 s on 4 vCPUs (AMD EPYC).", "r²SCAN single point (5 atoms, 768 k-points): 39 s on 4 vCPUs (AMD EPYC).", "Together these used 15 vCPU-minutes."]}}